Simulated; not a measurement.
{"formula": "Ca2CeZrN4", "space_group": "P2/m", "property": "refractive index and optical absorption", "method": {"name": "r²SCAN by independent particles, moved to HSE06's gap, without excitons, local fields, phonons or spin–orbit coupling", "program": "dft", "known_error": "In our tests on 54 crystals with direct gaps over 1.2 eV, it missed the refractive index measured below the gap by 3% on average, while Abbe numbers were about a quarter too high, and absorption near the edge was often only half the measured."}, "notes": ["r²SCAN misplaces the f levels of Ce, so the transitions from or to them are unreliable.", "The onsets share the error of HSE06's gap. In our three tests on gaps that end in an empty f level, HSE06 without spin–orbit coupling lay 0 to 1.1 eV above the measured optical gap.", "Coordinates of k are in the reciprocal axes of the conventional cell.", "The remaining notes are on the crystal's structure and ground state.", "The gap in r²SCAN is typically 20 to 30% too narrow, by our tests."], "caution": "Some of these results are doubtful; see the notes after them.", "values": {"refractive_index_at_long_wavelengths": 2.8, "electronic_permittivity": 7.81, "refractive_index_at_589_nm": 3.37, "refractive_index_at_589_nm_by_polarisation": {"nearly perpendicular to the ab plane": 3.11, "along b": 3.41, "at 3° from a": 3.58}, "birefringence_at_long_wavelengths": 0.284, "birefringence_at_589_nm": 0.468, "abbe_number": null, "onset_of_direct_absorption_at_1_per_μm_eV": 1.87, "onset_above_band_gap_eV": 0.13, "onset_of_direct_absorption_at_10_per_μm_eV": 2.32, "direct_absorption_at_589_nm_per_μm": 3.2, "efficiency_of_an_ideal_solar_cell_0.5_μm_thick_by_direct_absorption_percent": 23.1}, "structure": {"cell": {"a": 5.967, "b": 3.433, "c": 5.973, "beta": 109.27}, "sites": [["Ca", "1a", 0, 0, 0], ["Ca", "1e", 0.5, 0.5, 0], ["Ce", "1f", 0, 0.5, 0.5], ["Zr", "1g", 0.5, 0, 0.5], ["N", "2m", 0.2546, 0, 0.7179], ["N", "2n", 0.2701, 0.5, 0.282]], "relaxed_in": "r²SCAN", "starting_structure": "a calculated one from the Alexandria database"}, "ground_state": {"method": "r²SCAN", "program": "dft", "energy_above_hull_meV_per_atom": 22, "magnetic_order": "none"}, "notes_on_the_results": {"notes": ["Every transition is moved up by 0.62 eV, which makes the least direct gap 1.82 eV, as in HSE06. The band gap in HSE06 is 1.74 eV, and without phonons nothing is absorbed between the two.", "The transition across r²SCAN's least direct gap, at the zone-boundary point k = (0.5, 0.5, −0.5), is weak: its Kane energy 2|p|²/m is 0.92 eV, as a mean over polarisations. That is summed over the 2 transitions within about 0.03 eV of the lowest. The first transition at that point whose mean Kane energy is 1 eV or more lies 0.91 eV higher.", "Some polarisation reaches 1 per μm at 1.84 eV, and at 2.11 eV all of them do, a spread of 0.27 eV. The first polarisation lies at 4° from a and the last nearly perpendicular to the ab plane, 87° apart.", "Up to 9 eV, the mean ε₂, smoothed by 0.1 eV, has peaks of 7.5 at 3.5 eV and 6.8 at 7.2 eV.", "Light of 589 nm lies above the direct gap, so the index there is the real part of a complex one, which we haven't tested and which can change fast with the wavelength. The mean index rises by 0.1818 from 656 to 486 nm, for an Abbe number of 13.1, which doesn't count, since the crystal absorbs at or near those wavelengths.", "Sunlight (AM1.5G) offers 21.5 mA/cm² above the band gap of 1.74 eV, of which a film 500 nm thick on a mirror, with no reflection at its front, absorbs 17.5 by direct transitions. With only the radiative loss of a perfect absorber with that gap, a film's efficiency would be 23.1%."]}, "run_times": {"this_property": ["HSE06 single point (8 atoms, 128 k-points): 26 s on 16 vCPUs (Intel Xeon).", "r²SCAN single point with independent-particle optics (8 atoms, 128 k-points, 85 bands, k·p interpolation between the k-points): 42 s on 4 vCPUs (Intel Xeon).", "r²SCAN single point with independent-particle optics (8 atoms, 128 k-points, 1 k-point for the optics, 39 empty bands): 18 s on 4 vCPUs (Intel Xeon).", "Together these used 11 vCPU-minutes."]}}